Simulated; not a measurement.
{"formula": "MgZn3(CO3)4", "space_group": "R-3", "property": "relaxed structure and formation energy", "method": {"name": "r²SCAN", "program": "dft", "known_error": "On oxides and halides in our tests, it missed measured formation enthalpies by 0.07 eV per atom and volumes by 1% on average. Its competing phases and elements may have used one too. Put on one zero, their energies agreed within 0.13 meV per atom in nine of ten, but about one magnetic run in fifty ended in another state."}, "notes": ["A learned potential took the relaxation's first steps, and DFT finished it. No distortion of lower symmetry was looked for, except any that an order of spins or orbitals brings, so the crystal may be unstable against one.", "The hull is built from a list of measured and predicted phases of these elements, in the same method. Most of those were relaxed by a learned potential and then loosely by DFT, which in a few left the potential's cell as it was.", "A label such as Zn1 counts that element's sites, in the structure's order.", "The formation energy is relative to hcp Mg, hcp Zn, graphite and O₂ molecules.", "Our list of phases has no other structure of this formula, so none was compared.", "The gap in r²SCAN is typically 20 to 30% too narrow, by our tests."], "caution": "Some of these results are doubtful; see the notes after them.", "structure": {"cell": {"a": 4.647, "c": 29.899}, "sites": [["Mg", "3a", 0, 0, 0], ["Zn", "3b", 0, 0, 0.5], ["Zn", "6c", 0, 0, 0.2502], ["C", "6c", 0, 0, 0.125], ["C", "6c", 0, 0, 0.375], ["O", "18f", 0.0003, 0.2767, 0.875], ["O", "18f", 0.0041, 0.7256, 0.6251]], "relaxed_in": "r²SCAN", "before_relaxation": {"source": "a guess, made by putting other elements into another crystal's structure, and relaxing or resizing it with learned potentials", "space_group": "R-3", "cell": {"a": 4.643, "c": 30.002}, "sites": [["Mg", "3a", 0, 0, 0], ["Zn", "3b", 0, 0, 0.5], ["Zn", "6c", 0, 0, 0.2502], ["C", "6c", 0, 0, 0.125], ["C", "6c", 0, 0, 0.375], ["O", "18f", 0.0009, 0.2772, 0.875], ["O", "18f", 0.0049, 0.7258, 0.6252]]}}, "values": {"formation_energy_eV_per_atom": -1.733, "energy_above_hull_meV_per_atom": 0, "cohesive_energy_eV_per_atom": 5.27, "band_gap_eV": 4.56, "density_g_per_cm3": 4.1, "volume_Å3_per_atom": 9.32, "magnetic_order": "none", "dimensions_of_bonding": 3, "is_polar": false, "nearest_neighbours_Å": {"C–O": 1.28, "Mg–O": 2.09, "Zn–O": 2.11}, "neighbours": {"Mg": "6 O at 2.09 Å [MgO₆ octahedron]", "Zn1 and Zn2": "6 O at 2.11 Å [ZnO₆ octahedron]", "C1 and C2": "3 O at 1.28 to 1.29 Å", "O1": "1 C at 1.29 Å and 2 Zn at 2.11 Å", "O2": "1 C at 1.28 Å, 1 Mg at 2.09 Å and 1 Zn at 2.11 Å"}, "shortest_distances_of_other_pairs_Å": {"Mg–Zn": 3.66, "Zn–Zn": 3.67}, "lowest_mixture_of_other_formulas": [{"formula": "ZnCO3", "space_group": "R-3c", "share_of_atoms": 0.75, "formation_energy_eV_per_atom": -1.574, "structure_is_from": "the Materials Project"}, {"formula": "MgCO3", "space_group": "R-3c", "share_of_atoms": 0.25, "formation_energy_eV_per_atom": -2.211, "structure_is_from": "the Materials Project"}], "energy_above_that_mixture_meV_per_atom": 0}, "notes_on_the_results": {"notes": ["Through its 6 O, Mg shares corners with 6 Zn and 6 C. Through its 6 O, Zn1 shares corners with 6 Zn (Zn–O–Zn 121°) and 6 C. Through its 6 O, Zn2 shares corners with 3 Mg, 3 Zn (Zn–O–Zn 121°) and 6 C. Through its 3 O, C1 shares corners with 6 Zn. Through its 3 O, C2 shares corners with 3 Mg and 3 Zn.", "The relaxed crystal is itself among the listed phases, one built by analogy with a form of MgCd₃C₄O₁₂.", "No moments survive from a start with parallel spins.", "Whether the band gap is direct is left open, since the calculated cell is nearly 2 copies of a smaller one, whose bands it folds together."]}, "run_times": {"relaxation_and_ground_state": ["The learned potential PET-MAD, first guess at the structure, which DFT may not use (20 atoms): 13 s on 4 vCPUs (Intel Xeon).", "r²SCAN single point (20 atoms, 50 k-points, spin-polarised): 13 s on 4 vCPUs (AMD EPYC).", "r²SCAN single point (20 atoms, 256 k-points): 7 s on 16 vCPUs (AMD EPYC).", "r²SCAN relaxation (20 atoms, 50 k-points, 4 steps): 7 s on 16 vCPUs (AMD EPYC).", "r²SCAN single point with band energies (20 atoms, 50 k-points, bands at 68 k-points): 8 s on 16 vCPUs (AMD EPYC).", "r²SCAN single point with band energies, 2 runs (20 atoms, 50 k-points): 9 s (bands at 7 k-points) and 10 s (bands at 33 k-points) on 4 vCPUs (AMD EPYC).", "Together these used 8.9 vCPU-minutes."]}}